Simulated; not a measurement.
{"formula": "CeCoGe", "space_group": "P4/nmm", "property": "magnetocrystalline anisotropy and orbital moments", "method": {"name": "r²SCAN with spin–orbit coupling, by second variation with a local stand-in for r²SCAN's exchange–correlation kernel in the spins' response", "program": "dft", "known_error": "Our tests hardly cover such a crystal, and so don't give its error."}, "notes": ["None of the figures below is given as a value, since its Ce has a 4f moment, which semilocal functionals spread into a band, so that in our tests on CeRh₃B₂ and CePd₂Al₃, of three such metals, PBE's easy direction was wrong.", "The finest k-mesh has 3,456 points, with 75 empty bands and a smearing of 0.1 eV.", "In the calculated order, spins are opposed in all of the Ce–Co pairs at 2.92 Å and in none of the Co–Co pairs at 2.98 Å. The real crystal's pattern can be another.", "The remaining notes are on the crystal's structure and ground state.", "r²SCAN leaves the 4f electron of trivalent Ce at the Fermi level, which can make an insulator a metal. A partly filled 4f shell has several states in r²SCAN, and a calculation can end in one that is up to 0.1 eV per atom above the lowest. r²SCAN puts the magnetic metals Cr, Fe and Co too low in energy beside many of their compounds, so one that has been made can seem unstable, most of all where that element is among its competing phases.", "r²SCAN can give a metal moments that are too large, or that the real one lacks, and can choose the wrong order."], "caution": "The crystal's structure or ground state is in some doubt; see the notes after the results.", "structure": {"origin_choice": 2, "cell": {"a": 4.211, "c": 6.628}, "sites": [["Ce", "2c", 0.25, 0.25, 0.3051], ["Co", "2a", 0.75, 0.25, 0], ["Ge", "2c", 0.25, 0.25, 0.8113]], "relaxed_in": "r²SCAN", "starting_structure": "a measured one from the Crystallography Open Database"}, "values": {"anisotropy_constant_MJ_per_m3": null}, "ground_state": {"method": "r²SCAN", "program": "dft", "energy_above_hull_meV_per_atom": 9, "magnetic_order": "ferrimagnetic"}, "notes_on_the_results": {"notes": ["Spin–orbit coupling is added to the collinear state by second variation. In r²SCAN the spin moments within atomic spheres are Ce −0.84, Co 1.25 μB. The magnetic atoms are taken to be those of Ce and Co.", "The easy axis comes out as c. Spins at right angles to it, along a, cost 0.105 meV per magnetic atom more, so K = 0.57 MJ/m³, to within about 0.13 from the k-points and their smearing.", "Orbital moments within atomic spheres, in second variation, with the spins along c and then along a, and positive where parallel to the atom's spin: Ce −0.234 and −0.215; Co 0.060 and 0.067 μB.", "The remaining notes are on the crystal's structure and ground state.", "Learned potentials relaxed some other structures of this formula and put them higher, and DFT didn't calculate them, so one may still be lower."]}, "run_times": {"this_property": ["r²SCAN single point with force-theorem magnetic anisotropy (6 atoms, 432 k-points, spin-polarised): 2.1 min on 4 vCPUs (AMD EPYC).", "r²SCAN single point with force-theorem magnetic anisotropy (6 atoms, 432 k-points, 3,456-point k-mesh for the non-self-consistent bands, spin-polarised): 76 s on 16 vCPUs (AMD EPYC).", "pymatgen, Ewald sums of magnetic dipoles: 2 s on 4 vCPUs (Intel Xeon).", "Together these used 29 vCPU-minutes."]}}